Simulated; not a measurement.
{"material": "amorphous Zr₀.₇Y₀.₃O₁.₈₅ on 4H-SiC", "family": "amorphous insulators on GaN and silicon carbide", "design": {"channel": "4H-SiC", "host": "Zr", "guest": "Y", "share": 0.3, "nitrogen": 0}, "what": "one periodic stack of amorphous Zr₀.₇Y₀.₃O₁.₈₅ and 4H-SiC(0001), with two interfaces", "formula": "Y10Zr23C120H24O73Si120", "method": "Quenched from the melt with the learned potential PET-MAD, and partly relaxed in r²SCAN with the channel's inner planes held. The barriers use this stack's line-up, HSE06 edges for the channel, and dielectric-dependent PBE0 edges for the vibrating glass. The channel is two mirrored halves, whose backs are capped with hydrogen and face each other across a gap.", "check_against_measurements": {"summary": "Barriers for holes were compared with 18 photoemission values from three groups, mostly of simple oxides on GaN. A change of insulator within one group's values was 0.63 eV off, against 1.03 eV for predicting no change, but among the metal oxides alone it was hardly better than predicting no change. Barriers for electrons failed the same check (1.6 eV off, no better than no change), and oxynitrides, the interface's own dipole and the other properties are unchecked.", "properties": {"barrier for holes": {"bar": "missed, with an error in a change of 0.63 eV, where 0.5 was allowed and predicting no change gives 1.03", "least_change_taken_as_resolved": "0.65 eV"}}, "failed": {"barrier for electrons": "an error in a change of 1.63 eV, against a bar of 0.50 and 1.60 for predicting no change"}}, "caveats": ["The hybrid's gaps of these glasses can miss those of real films by about 2 eV either way. Silica's is 9.9 eV against a measured 8.9 (Afanas'ev and Stesmans, 2000), and MgO's barriers on GaN are 2.3 eV for holes and 0.1 for electrons, against a measured 1.2 and 2.8 (Supardan and colleagues, 2019)."], "caution": "Some of these results are doubtful; see the notes after them.", "quench_ps": 13.8, "barriers_ev": {"electrons": 0.237, "holes": 2.403}, "r2scan_gap_at_one_k_point_ev": 2.374, "largest_force_left_ev_angstrom": 0.081, "structure_from_learned_potential": {"lattice_angstrom": [[9.228, 5.328, 0.0], [-9.228, 5.328, 0.0], [0.0, 0.0, 44.484]], "sites_fractional": [["Si", 0.9958, 0.5019, 0.6178], ["Si", 0.165, 0.8358, 0.6177], ["Si", 0.0001, 0.0001, 0.6169], ["Si", 0.1677, 0.334, 0.617], ["Si", 0.3353, 0.6738, 0.6173], ["Si", 0.3343, 0.1702, 0.6162], ["Si", 0.5038, 0.5069, 0.616], ["Si", 0.6686, 0.8388, 0.6162], ["Si", 0.5, 0.0037, 0.6156], ["Si", 0.665, 0.3365, 0.6155], ["Si", 0.8302, 0.6693, 0.6156], ["Si", 0.834, 0.1679, 0.6167], ["C", 0.1653, 0.6681, 0.6036], ["C", 0.3317, 0.0016, 0.6025], ["C", 0.1667, 0.1688, 0.6023], ["C", 0.3332, 0.504, 0.6034], ["C", 0.4998, 0.8364, 0.602], ["C", 0.4999, 0.3376, 0.6017], ["C", 0.6662, 0.6712, 0.6013], ["C", 0.8353, 0.0038, 0.6021], ["C", 0.6679, 0.1693, 0.6023], ["C", 0.8329, 0.5021, 0.602], ["C", 0.0005, 0.8347, 0.6023], ["C", 0.001, 0.3366, 0.6035], ["Si", 0.1662, 0.6668, 0.5602], ["Si", 0.3325, 1.0, 0.5598], ["Si", 0.1665, 0.167, 0.5598], ["Si", 0.3331, 0.5008, 0.56], ["Si", 0.4997, 0.8335, 0.5596], ["Si", 0.5, 0.3342, 0.5594], ["Si", 0.6665, 0.6673, 0.5594], ["Si", 0.8337, 0.0007, 0.5597], ["Si", 0.667, 0.1668, 0.5596], ["Si", 0.8336, 0.5004, 0.5596], ["Si", 0.0004, 0.8337, 0.5598], ["Si", 0.0002, 0.3339, 0.5601], ["C", 0.1667, 0.5, 0.5454], ["C", 0.3333, 0.8333, 0.5454], ["C", 0.1667, 1.0, 0.5454], ["C", 0.3333, 0.3333, 0.5454], ["C", 0.5, 0.6667, 0.5454], ["C", 0.5, 0.1667, 0.5454], ["C", 0.6667, 0.5, 0.5454], ["C", 0.8333, 0.8333, 0.5454], ["C", 0.6667, 1.0, 0.5454], ["C", 0.8333, 0.3333, 0.5454], ["C", 0.0, 0.6667, 0.5454], ["C", 0.0, 0.1667, 0.5454], ["Si", 0.1667, 0.5, 0.5028], ["Si", 0.3333, 0.8333, 0.5028], ["Si", 0.1667, 1.0, 0.5028], ["Si", 0.3333, 0.3333, 0.5028], ["Si", 0.5, 0.6667, 0.5028], ["Si", 0.5, 0.1667, 0.5028], ["Si", 0.6667, 0.5, 0.5028], ["Si", 0.8333, 0.8333, 0.5028], ["Si", 0.6667, 1.0, 0.5028], ["Si", 0.8333, 0.3333, 0.5028], ["Si", 0.0, 0.6667, 0.5028], ["Si", 0.0, 0.1667, 0.5028], ["C", 0.1667, 0.6667, 0.4887], ["C", 0.3333, 0.0, 0.4887], ["C", 0.1667, 0.1667, 0.4887], ["C", 0.3333, 0.5, 0.4887], ["C", 0.5, 0.8333, 0.4887], ["C", 0.5, 0.3333, 0.4887], ["C", 0.6667, 0.6667, 0.4887], ["C", 0.8333, 0.0, 0.4887], ["C", 0.6667, 0.1667, 0.4887], ["C", 0.8333, 0.5, 0.4887], ["C", 0.0, 0.8333, 0.4887], ["C", 0.0, 0.3333, 0.4887], ["Si", 0.1667, 0.6667, 0.4462], ["Si", 0.3333, 0.0, 0.4462], ["Si", 0.1667, 0.1667, 0.4462], ["Si", 0.3333, 0.5, 0.4462], ["Si", 0.5, 0.8333, 0.4462], ["Si", 0.5, 0.3333, 0.4462], ["Si", 0.6667, 0.6667, 0.4462], ["Si", 0.8333, 0.0, 0.4462], ["Si", 0.6667, 0.1667, 0.4462], ["Si", 0.8333, 0.5, 0.4462], ["Si", 0.0, 0.8333, 0.4462], ["Si", 0.0, 0.3333, 0.4462], ["C", 1.0, 0.5, 0.4322], ["C", 0.1667, 0.8333, 0.4322], ["C", 0.0, 0.0, 0.4322], ["C", 0.1667, 0.3333, 0.4322], ["C", 0.3333, 0.6667, 0.4322], ["C", 0.3333, 0.1667, 0.4322], ["C", 0.5, 0.5, 0.4322], ["C", 0.6667, 0.8333, 0.4322], ["C", 0.5, 1.0, 0.4322], ["C", 0.6667, 0.3333, 0.4322], ["C", 0.8333, 0.6667, 0.4322], ["C", 0.8333, 0.1667, 0.4322], ["Si", 1.0, 0.5, 0.3896], ["Si", 0.1667, 0.8333, 0.3896], ["Si", 0.0, 0.0, 0.3896], ["Si", 0.1667, 0.3333, 0.3896], ["Si", 0.3333, 0.6667, 0.3896], ["Si", 0.3333, 0.1667, 0.3896], ["Si", 0.5, 0.5, 0.3896], ["Si", 0.6667, 0.8333, 0.3896], ["Si", 0.5, 1.0, 0.3896], ["Si", 0.6667, 0.3333, 0.3896], ["Si", 0.8333, 0.6667, 0.3896], ["Si", 0.8333, 0.1667, 0.3896], ["C", 0.1667, 0.6667, 0.3755], ["C", 0.3333, 0.0, 0.3755], ["C", 0.1667, 0.1667, 0.3755], ["C", 0.3333, 0.5, 0.3755], ["C", 0.5, 0.8333, 0.3755], ["C", 0.5, 0.3333, 0.3755], ["C", 0.6667, 0.6667, 0.3755], ["C", 0.8333, 0.0, 0.3755], ["C", 0.6667, 0.1667, 0.3755], ["C", 0.8333, 0.5, 0.3755], ["C", 0.0, 0.8333, 0.3755], ["C", 0.0, 0.3333, 0.3755], ["H", 0.1667, 0.6667, 0.3514], ["H", 0.3333, 0.0, 0.3514], ["H", 0.1667, 0.1667, 0.3514], ["H", 0.3333, 0.5, 0.3514], ["H", 0.5, 0.8333, 0.3514], ["H", 0.5, 0.3333, 0.3514], ["H", 0.6667, 0.6667, 0.3514], ["H", 0.8333, 0.0, 0.3514], ["H", 0.6667, 0.1667, 0.3514], ["H", 0.8333, 0.5, 0.3514], ["H", 0.0, 0.8333, 0.3514], ["H", 0.0, 0.3333, 0.3514], ["Si", 0.9997, 0.5019, 0.0006], ["Si", 0.17, 0.8369, 0.0004], ["Si", 0.0037, 0.0044, 0.9991], ["Si", 0.1632, 0.3363, 0.9982], ["Si", 0.3356, 0.669, 0.0004], ["Si", 0.3364, 0.1709, 0.9997], ["Si", 0.4947, 0.497, 0.0008], ["Si", 0.6661, 0.8311, 0.9982], ["Si", 0.5042, 0.0057, 0.0004], ["Si", 0.6669, 0.3342, 0.0003], ["Si", 0.8344, 0.6677, 0.9999], ["Si", 0.8326, 0.1661, 0.0], ["C", 0.1666, 0.6683, 0.0139], ["C", 0.335, 0.0027, 0.0141], ["C", 0.1688, 0.1719, 0.0132], ["C", 0.3292, 0.5002, 0.0141], ["C", 0.5022, 0.8366, 0.0138], ["C", 0.501, 0.3335, 0.0147], ["C", 0.6669, 0.6657, 0.0138], ["C", 0.8341, 0.9997, 0.013], ["C", 0.6687, 0.1689, 0.0145], ["C", 0.8342, 0.5017, 0.0139], ["C", 0.0017, 0.8355, 0.0134], ["C", 0.9985, 0.3349, 0.014], ["Si", 0.1666, 0.6668, 0.0566], ["Si", 0.3336, 0.0005, 0.0566], ["Si", 0.1672, 0.1682, 0.056], ["Si", 0.3322, 0.4996, 0.0564], ["Si", 0.5008, 0.834, 0.0563], ["Si", 0.5001, 0.3331, 0.0567], ["Si", 0.6669, 0.6667, 0.0562], ["Si", 0.8333, 0.9997, 0.0559], ["Si", 0.667, 0.1668, 0.0567], ["Si", 0.8333, 0.5002, 0.0566], ["Si", 0.0001, 0.8339, 0.0563], ["Si", 1.0, 0.3336, 0.0565], ["C", 0.1667, 0.5, 0.0706], ["C", 0.3333, 0.8333, 0.0706], ["C", 0.1667, 1.0, 0.0706], ["C", 0.3333, 0.3333, 0.0706], ["C", 0.5, 0.6667, 0.0706], ["C", 0.5, 0.1667, 0.0706], ["C", 0.6667, 0.5, 0.0706], ["C", 0.8333, 0.8333, 0.0706], ["C", 0.6667, 1.0, 0.0706], ["C", 0.8333, 0.3333, 0.0706], ["C", 0.0, 0.6667, 0.0706], ["C", 0.0, 0.1667, 0.0706], ["Si", 0.1667, 0.5, 0.1132], ["Si", 0.3333, 0.8333, 0.1132], ["Si", 0.1667, 1.0, 0.1132], ["Si", 0.3333, 0.3333, 0.1132], ["Si", 0.5, 0.6667, 0.1132], ["Si", 0.5, 0.1667, 0.1132], ["Si", 0.6667, 0.5, 0.1132], ["Si", 0.8333, 0.8333, 0.1132], ["Si", 0.6667, 1.0, 0.1132], ["Si", 0.8333, 0.3333, 0.1132], ["Si", 0.0, 0.6667, 0.1132], ["Si", 0.0, 0.1667, 0.1132], ["C", 0.1667, 0.6667, 0.1274], ["C", 0.3333, 0.0, 0.1274], ["C", 0.1667, 0.1667, 0.1274], ["C", 0.3333, 0.5, 0.1274], ["C", 0.5, 0.8333, 0.1274], ["C", 0.5, 0.3333, 0.1274], ["C", 0.6667, 0.6667, 0.1274], ["C", 0.8333, 0.0, 0.1274], ["C", 0.6667, 0.1667, 0.1274], ["C", 0.8333, 0.5, 0.1274], ["C", 0.0, 0.8333, 0.1274], ["C", 0.0, 0.3333, 0.1274], ["Si", 0.1667, 0.6667, 0.1698], ["Si", 0.3333, 0.0, 0.1698], ["Si", 0.1667, 0.1667, 0.1698], ["Si", 0.3333, 0.5, 0.1698], ["Si", 0.5, 0.8333, 0.1698], ["Si", 0.5, 0.3333, 0.1698], ["Si", 0.6667, 0.6667, 0.1698], ["Si", 0.8333, 0.0, 0.1698], ["Si", 0.6667, 0.1667, 0.1698], ["Si", 0.8333, 0.5, 0.1698], ["Si", 0.0, 0.8333, 0.1698], ["Si", 0.0, 0.3333, 0.1698], ["C", 1.0, 0.5, 0.1838], ["C", 0.1667, 0.8333, 0.1838], ["C", 0.0, 0.0, 0.1838], ["C", 0.1667, 0.3333, 0.1838], ["C", 0.3333, 0.6667, 0.1838], ["C", 0.3333, 0.1667, 0.1838], ["C", 0.5, 0.5, 0.1838], ["C", 0.6667, 0.8333, 0.1838], ["C", 0.5, 1.0, 0.1838], ["C", 0.6667, 0.3333, 0.1838], ["C", 0.8333, 0.6667, 0.1838], ["C", 0.8333, 0.1667, 0.1838], ["Si", 1.0, 0.5, 0.2264], ["Si", 0.1667, 0.8333, 0.2264], ["Si", 0.0, 0.0, 0.2264], ["Si", 0.1667, 0.3333, 0.2264], ["Si", 0.3333, 0.6667, 0.2264], ["Si", 0.3333, 0.1667, 0.2264], ["Si", 0.5, 0.5, 0.2264], ["Si", 0.6667, 0.8333, 0.2264], ["Si", 0.5, 1.0, 0.2264], ["Si", 0.6667, 0.3333, 0.2264], ["Si", 0.8333, 0.6667, 0.2264], ["Si", 0.8333, 0.1667, 0.2264], ["C", 0.1667, 0.6667, 0.2406], ["C", 0.3333, 0.0, 0.2406], ["C", 0.1667, 0.1667, 0.2406], ["C", 0.3333, 0.5, 0.2406], ["C", 0.5, 0.8333, 0.2406], ["C", 0.5, 0.3333, 0.2406], ["C", 0.6667, 0.6667, 0.2406], ["C", 0.8333, 0.0, 0.2406], ["C", 0.6667, 0.1667, 0.2406], ["C", 0.8333, 0.5, 0.2406], ["C", 0.0, 0.8333, 0.2406], ["C", 0.0, 0.3333, 0.2406], ["H", 0.1667, 0.6667, 0.2646], ["H", 0.3333, 0.0, 0.2646], ["H", 0.1667, 0.1667, 0.2646], ["H", 0.3333, 0.5, 0.2646], ["H", 0.5, 0.8333, 0.2646], ["H", 0.5, 0.3333, 0.2646], ["H", 0.6667, 0.6667, 0.2646], ["H", 0.8333, 0.0, 0.2646], ["H", 0.6667, 0.1667, 0.2646], ["H", 0.8333, 0.5, 0.2646], ["H", 0.0, 0.8333, 0.2646], ["H", 0.0, 0.3333, 0.2646], ["O", 0.0255, 0.0139, 0.9626], ["O", 0.0152, 0.4844, 0.8303], ["Zr", 0.9451, 0.5981, 0.8072], ["O", 0.6341, 0.9337, 0.7822], ["O", 0.7086, 0.6728, 0.7705], ["O", 0.0588, 0.8091, 0.7879], ["Zr", 0.17, 0.7782, 0.7499], ["O", 0.6664, 0.3282, 0.9638], ["Zr", 0.009, 0.6815, 0.9326], ["O", 0.4867, 0.8444, 0.712], ["O", 0.3581, 0.8505, 0.7736], ["O", 0.7064, 0.3126, 0.8304], ["O", 0.3988, 0.5971, 0.7967], ["Zr", 0.7751, 0.2931, 0.6819], ["O", 0.4976, 0.8783, 0.8999], ["O", 0.2972, 0.0534, 0.8291], ["O", 0.3378, 0.6888, 0.6555], ["O", 0.5244, 0.9943, 0.8379], ["O", 0.0678, 0.5771, 0.7678], ["O", 0.1346, 0.3364, 0.9612], ["O", 0.3367, 0.6812, 0.9639], ["O", 0.3449, 0.0129, 0.9168], ["O", 0.3403, 0.1677, 0.9627], ["Zr", 0.9132, 0.3794, 0.7494], ["Y", 0.3265, 0.9342, 0.8667], ["O", 0.8197, 0.9611, 0.7197], ["O", 0.0292, 0.8583, 0.9116], ["O", 0.0442, 0.3693, 0.8929], ["O", 0.6991, 0.7443, 0.8929], ["O", 0.5603, 0.3944, 0.9138], ["Zr", 0.9722, 0.3307, 0.937], ["O", 0.8208, 0.4612, 0.7148], ["O", 0.1629, 0.6869, 0.7082], ["Y", 0.4978, 0.2332, 0.8085], ["O", 0.9941, 0.9688, 0.8495], ["O", 0.5071, 0.0185, 0.963], ["O", 0.7387, 0.2264, 0.9074], ["O", 0.0013, 0.999, 0.6531], ["O", 0.167, 0.8296, 0.6554], ["Y", 0.5759, 0.7132, 0.6891], ["O", 0.9846, 0.4983, 0.6558], ["O", 0.2163, 0.1908, 0.8967], ["O", 0.9252, 0.9831, 0.7842], ["O", 0.4095, 0.5253, 0.8893], ["Zr", 0.4529, 0.805, 0.8088], ["Zr", 0.5565, 0.0127, 0.7453], ["Zr", 0.5162, 0.7282, 0.8758], ["Zr", 0.843, 0.1107, 0.7945], ["O", 0.733, 0.6632, 0.7147], ["Zr", 0.6827, 0.1782, 0.8605], ["O", 0.9961, 0.5049, 0.9619], ["O", 0.4972, 0.1847, 0.8759], ["O", 0.6646, 0.3339, 0.6522], ["Y", 0.1708, 0.506, 0.6855], ["O", 0.7908, 0.6296, 0.8275], ["O", 0.7932, 0.4659, 0.7739], ["O", 0.8422, 0.6629, 0.9622], ["O", 0.1736, 0.3332, 0.6553], ["Y", 0.889, 0.7553, 0.8696], ["O", 0.8357, 0.173, 0.9631], ["O", 0.8371, 0.1348, 0.8401], ["O", 0.6689, 0.8456, 0.6522], ["O", 0.0262, 0.8309, 0.7283], ["O", 0.6588, 0.8134, 0.9622], ["Zr", 0.5613, 0.2093, 0.928], ["O", 0.3237, 0.7162, 0.8511], ["Zr", 0.8621, 0.8459, 0.7465], ["O", 0.4935, 0.4086, 0.7767], ["O", 0.6008, 0.7588, 0.8337], ["Zr", 0.5915, 0.5887, 0.8086], ["Y", 0.2448, 0.365, 0.7861], ["O", 0.7532, 0.1886, 0.765], ["Zr", 0.6626, 0.4883, 0.7425], ["O", 0.4766, 0.4853, 0.9653], ["Y", 0.6399, 0.6287, 0.9373], ["Zr", 0.0983, 0.5781, 0.8692], ["Zr", 0.4221, 0.3437, 0.8803], ["Y", 0.9761, 0.1178, 0.6872], ["O", 0.8407, 0.1765, 0.6544], ["O", 0.019, 0.2942, 0.775], ["O", 0.1536, 0.2298, 0.8246], ["Zr", 0.1789, 0.0497, 0.9323], ["O", 0.0823, 0.7468, 0.8495], ["O", 0.2307, 0.1478, 0.7746], ["O", 0.3415, 0.1852, 0.6526], ["O", 0.4912, 0.0017, 0.6525], ["O", 0.1992, 0.1893, 0.7093], ["Y", 0.0397, 0.1852, 0.8648], ["Zr", 0.109, 0.0061, 0.8111], ["O", 0.4936, 0.3349, 0.7154], ["O", 0.8225, 0.6675, 0.6516], ["Zr", 0.3731, 0.8416, 0.9364], ["O", 0.504, 0.5139, 0.6532], ["O", 0.1768, 0.8381, 0.9626], ["Zr", 0.364, 0.3435, 0.6805], ["O", 0.3622, 0.5119, 0.7036], ["O", 0.1956, 0.7089, 0.9094], ["O", 0.491, 0.1478, 0.7636], ["O", 0.9204, 0.5693, 0.8953], ["Y", 0.9547, 0.6823, 0.6863], ["O", 0.4827, 0.4085, 0.8368], ["Zr", 0.3531, 0.8718, 0.6823], ["O", 0.972, 0.3254, 0.7087], ["O", 0.6445, 0.1461, 0.7096], ["O", 0.326, 0.9711, 0.7214], ["Zr", 0.3345, 0.1548, 0.7368]]}, "structure_after_r2scan": {"lattice_angstrom": [[9.228, 5.328, 0.0], [-9.228, 5.328, 0.0], [0.0, 0.0, 44.484]], "sites_fractional": [["Si", 0.9952, 0.4994, 0.6174], ["Si", 0.1641, 0.833, 0.6173], ["Si", 0.9997, 0.9982, 0.6164], ["Si", 0.1668, 0.3312, 0.6167], ["Si", 0.3339, 0.6708, 0.6169], ["Si", 0.3333, 0.1677, 0.6156], ["Si", 0.5027, 0.5036, 0.6159], ["Si", 0.6672, 0.8359, 0.6162], ["Si", 0.4984, 0.0007, 0.6153], ["Si", 0.6649, 0.3343, 0.6153], ["Si", 0.8297, 0.6676, 0.6155], ["Si", 0.8334, 0.1652, 0.6163], ["C", 0.1645, 0.6658, 0.6033], ["C", 0.3308, 0.9995, 0.6023], ["C", 0.1661, 0.1667, 0.6019], ["C", 0.3325, 0.5016, 0.6033], ["C", 0.499, 0.8342, 0.6019], ["C", 0.4997, 0.3352, 0.6017], ["C", 0.6653, 0.6688, 0.6013], ["C", 0.8342, 0.0011, 0.602], ["C", 0.6669, 0.1669, 0.6023], ["C", 0.8321, 0.5004, 0.6019], ["C", 0.9998, 0.8328, 0.6021], ["C", 0.0003, 0.3343, 0.6033], ["Si", 0.166, 0.6663, 0.5601], ["Si", 0.3322, 0.9995, 0.5597], ["Si", 0.1664, 0.1666, 0.5596], ["Si", 0.333, 0.5004, 0.56], ["Si", 0.4996, 0.8331, 0.5596], ["Si", 0.5001, 0.3339, 0.5594], ["Si", 0.6663, 0.6669, 0.5594], ["Si", 0.8335, 0.0002, 0.5597], ["Si", 0.6668, 0.1664, 0.5596], ["Si", 0.8334, 0.5001, 0.5596], ["Si", 0.0003, 0.8333, 0.5597], ["Si", 0.0002, 0.3335, 0.56], ["C", 0.1667, 0.5, 0.5454], ["C", 0.3333, 0.8333, 0.5454], ["C", 0.1667, 1.0, 0.5454], ["C", 0.3333, 0.3333, 0.5454], ["C", 0.5, 0.6667, 0.5454], ["C", 0.5, 0.1667, 0.5454], ["C", 0.6667, 0.5, 0.5454], ["C", 0.8333, 0.8333, 0.5454], ["C", 0.6667, 1.0, 0.5454], ["C", 0.8333, 0.3333, 0.5454], ["C", 0.0, 0.6667, 0.5454], ["C", 0.0, 0.1667, 0.5454], ["Si", 0.1667, 0.5, 0.5028], ["Si", 0.3333, 0.8333, 0.5028], ["Si", 0.1667, 1.0, 0.5028], ["Si", 0.3333, 0.3333, 0.5028], ["Si", 0.5, 0.6667, 0.5028], ["Si", 0.5, 0.1667, 0.5028], ["Si", 0.6667, 0.5, 0.5028], ["Si", 0.8333, 0.8333, 0.5028], ["Si", 0.6667, 1.0, 0.5028], ["Si", 0.8333, 0.3333, 0.5028], ["Si", 0.0, 0.6667, 0.5028], ["Si", 0.0, 0.1667, 0.5028], ["C", 0.1667, 0.6667, 0.4887], ["C", 0.3333, 0.0, 0.4887], ["C", 0.1667, 0.1667, 0.4887], ["C", 0.3333, 0.5, 0.4887], ["C", 0.5, 0.8333, 0.4887], ["C", 0.5, 0.3333, 0.4887], ["C", 0.6667, 0.6667, 0.4887], ["C", 0.8333, 0.0, 0.4887], ["C", 0.6667, 0.1667, 0.4887], ["C", 0.8333, 0.5, 0.4887], ["C", 0.0, 0.8333, 0.4887], ["C", 0.0, 0.3333, 0.4887], ["Si", 0.1667, 0.6667, 0.4462], ["Si", 0.3333, 0.0, 0.4462], ["Si", 0.1667, 0.1667, 0.4462], ["Si", 0.3333, 0.5, 0.4462], ["Si", 0.5, 0.8333, 0.4462], ["Si", 0.5, 0.3333, 0.4462], ["Si", 0.6667, 0.6667, 0.4462], ["Si", 0.8333, 0.0, 0.4462], ["Si", 0.6667, 0.1667, 0.4462], ["Si", 0.8333, 0.5, 0.4462], ["Si", 0.0, 0.8333, 0.4462], ["Si", 0.0, 0.3333, 0.4462], ["C", 1.0, 0.5, 0.4322], ["C", 0.1667, 0.8333, 0.4322], ["C", 0.0, 0.0, 0.4322], ["C", 0.1667, 0.3333, 0.4322], ["C", 0.3333, 0.6667, 0.4322], ["C", 0.3333, 0.1667, 0.4322], ["C", 0.5, 0.5, 0.4322], ["C", 0.6667, 0.8333, 0.4322], ["C", 0.5, 1.0, 0.4322], ["C", 0.6667, 0.3333, 0.4322], ["C", 0.8333, 0.6667, 0.4322], ["C", 0.8333, 0.1667, 0.4322], ["Si", 1.0, 0.5, 0.3896], ["Si", 0.1667, 0.8333, 0.3896], ["Si", 0.0, 0.0, 0.3896], ["Si", 0.1667, 0.3333, 0.3896], ["Si", 0.3333, 0.6667, 0.3896], ["Si", 0.3333, 0.1667, 0.3896], ["Si", 0.5, 0.5, 0.3896], ["Si", 0.6667, 0.8333, 0.3896], ["Si", 0.5, 1.0, 0.3896], ["Si", 0.6667, 0.3333, 0.3896], ["Si", 0.8333, 0.6667, 0.3896], ["Si", 0.8333, 0.1667, 0.3896], ["C", 0.1667, 0.6667, 0.3755], ["C", 0.3333, 0.0, 0.3755], ["C", 0.1667, 0.1667, 0.3755], ["C", 0.3333, 0.5, 0.3755], ["C", 0.5, 0.8333, 0.3755], ["C", 0.5, 0.3333, 0.3755], ["C", 0.6667, 0.6667, 0.3755], ["C", 0.8333, 0.0, 0.3755], ["C", 0.6667, 0.1667, 0.3755], ["C", 0.8333, 0.5, 0.3755], ["C", 0.0, 0.8333, 0.3755], ["C", 0.0, 0.3333, 0.3755], ["H", 0.1667, 0.6667, 0.3514], ["H", 0.3333, 0.0, 0.3514], ["H", 0.1667, 0.1667, 0.3514], ["H", 0.3333, 0.5, 0.3514], ["H", 0.5, 0.8333, 0.3514], ["H", 0.5, 0.3333, 0.3514], ["H", 0.6667, 0.6667, 0.3514], ["H", 0.8333, 0.0, 0.3514], ["H", 0.6667, 0.1667, 0.3514], ["H", 0.8333, 0.5, 0.3514], ["H", 0.0, 0.8333, 0.3514], ["H", 0.0, 0.3333, 0.3514], ["Si", 0.0005, 0.4999, 0.001], ["Si", 0.169, 0.8343, 0.0001], ["Si", 0.003, 0.0016, 0.9989], ["Si", 0.1671, 0.3338, 0.9996], ["Si", 0.3348, 0.6664, 0.0004], ["Si", 0.3363, 0.1673, 0.9995], ["Si", 0.4949, 0.4943, 0.0007], ["Si", 0.6656, 0.829, 0.998], ["Si", 0.5029, 0.0017, 0.0003], ["Si", 0.6671, 0.3325, 0.0004], ["Si", 0.8348, 0.6652, 0.0001], ["Si", 0.833, 0.1647, 0.9996], ["C", 0.1669, 0.6667, 0.0139], ["C", 0.3346, 0.9998, 0.0139], ["C", 0.1691, 0.1681, 0.0134], ["C", 0.3312, 0.4993, 0.0144], ["C", 0.5019, 0.834, 0.0137], ["C", 0.5005, 0.331, 0.0146], ["C", 0.667, 0.6638, 0.0136], ["C", 0.8338, 0.9981, 0.0125], ["C", 0.6685, 0.1665, 0.0141], ["C", 0.8345, 0.4995, 0.0141], ["C", 0.0014, 0.8336, 0.0133], ["C", 0.9998, 0.3328, 0.0139], ["Si", 0.1666, 0.6667, 0.0566], ["Si", 0.3334, 0.9999, 0.0565], ["Si", 0.1673, 0.1672, 0.0562], ["Si", 0.3326, 0.4997, 0.0567], ["Si", 0.5007, 0.8335, 0.0563], ["Si", 0.4998, 0.3325, 0.0567], ["Si", 0.6668, 0.6662, 0.0562], ["Si", 0.8332, 0.9993, 0.0558], ["Si", 0.6669, 0.1663, 0.0566], ["Si", 0.8332, 0.4998, 0.0567], ["Si", 0.0001, 0.8335, 0.0563], ["Si", 0.9999, 0.3332, 0.0566], ["C", 0.1667, 0.5, 0.0706], ["C", 0.3333, 0.8333, 0.0706], ["C", 0.1667, 1.0, 0.0706], ["C", 0.3333, 0.3333, 0.0706], ["C", 0.5, 0.6667, 0.0706], ["C", 0.5, 0.1667, 0.0706], ["C", 0.6667, 0.5, 0.0706], ["C", 0.8333, 0.8333, 0.0706], ["C", 0.6667, 1.0, 0.0706], ["C", 0.8333, 0.3333, 0.0706], ["C", 0.0, 0.6667, 0.0706], ["C", 0.0, 0.1667, 0.0706], ["Si", 0.1667, 0.5, 0.1132], ["Si", 0.3333, 0.8333, 0.1132], ["Si", 0.1667, 1.0, 0.1132], ["Si", 0.3333, 0.3333, 0.1132], ["Si", 0.5, 0.6667, 0.1132], ["Si", 0.5, 0.1667, 0.1132], ["Si", 0.6667, 0.5, 0.1132], ["Si", 0.8333, 0.8333, 0.1132], ["Si", 0.6667, 1.0, 0.1132], ["Si", 0.8333, 0.3333, 0.1132], ["Si", 0.0, 0.6667, 0.1132], ["Si", 0.0, 0.1667, 0.1132], ["C", 0.1667, 0.6667, 0.1274], ["C", 0.3333, 0.0, 0.1274], ["C", 0.1667, 0.1667, 0.1274], ["C", 0.3333, 0.5, 0.1274], ["C", 0.5, 0.8333, 0.1274], ["C", 0.5, 0.3333, 0.1274], ["C", 0.6667, 0.6667, 0.1274], ["C", 0.8333, 0.0, 0.1274], ["C", 0.6667, 0.1667, 0.1274], ["C", 0.8333, 0.5, 0.1274], ["C", 0.0, 0.8333, 0.1274], ["C", 0.0, 0.3333, 0.1274], ["Si", 0.1667, 0.6667, 0.1698], ["Si", 0.3333, 0.0, 0.1698], ["Si", 0.1667, 0.1667, 0.1698], ["Si", 0.3333, 0.5, 0.1698], ["Si", 0.5, 0.8333, 0.1698], ["Si", 0.5, 0.3333, 0.1698], ["Si", 0.6667, 0.6667, 0.1698], ["Si", 0.8333, 0.0, 0.1698], ["Si", 0.6667, 0.1667, 0.1698], ["Si", 0.8333, 0.5, 0.1698], ["Si", 0.0, 0.8333, 0.1698], ["Si", 0.0, 0.3333, 0.1698], ["C", 1.0, 0.5, 0.1838], ["C", 0.1667, 0.8333, 0.1838], ["C", 0.0, 0.0, 0.1838], ["C", 0.1667, 0.3333, 0.1838], ["C", 0.3333, 0.6667, 0.1838], ["C", 0.3333, 0.1667, 0.1838], ["C", 0.5, 0.5, 0.1838], ["C", 0.6667, 0.8333, 0.1838], ["C", 0.5, 1.0, 0.1838], ["C", 0.6667, 0.3333, 0.1838], ["C", 0.8333, 0.6667, 0.1838], ["C", 0.8333, 0.1667, 0.1838], ["Si", 1.0, 0.5, 0.2264], ["Si", 0.1667, 0.8333, 0.2264], ["Si", 0.0, 0.0, 0.2264], ["Si", 0.1667, 0.3333, 0.2264], ["Si", 0.3333, 0.6667, 0.2264], ["Si", 0.3333, 0.1667, 0.2264], ["Si", 0.5, 0.5, 0.2264], ["Si", 0.6667, 0.8333, 0.2264], ["Si", 0.5, 1.0, 0.2264], ["Si", 0.6667, 0.3333, 0.2264], ["Si", 0.8333, 0.6667, 0.2264], ["Si", 0.8333, 0.1667, 0.2264], ["C", 0.1667, 0.6667, 0.2406], ["C", 0.3333, 0.0, 0.2406], ["C", 0.1667, 0.1667, 0.2406], ["C", 0.3333, 0.5, 0.2406], ["C", 0.5, 0.8333, 0.2406], ["C", 0.5, 0.3333, 0.2406], ["C", 0.6667, 0.6667, 0.2406], ["C", 0.8333, 0.0, 0.2406], ["C", 0.6667, 0.1667, 0.2406], ["C", 0.8333, 0.5, 0.2406], ["C", 0.0, 0.8333, 0.2406], ["C", 0.0, 0.3333, 0.2406], ["H", 0.1667, 0.6667, 0.2646], ["H", 0.3333, 0.0, 0.2646], ["H", 0.1667, 0.1667, 0.2646], ["H", 0.3333, 0.5, 0.2646], ["H", 0.5, 0.8333, 0.2646], ["H", 0.5, 0.3333, 0.2646], ["H", 0.6667, 0.6667, 0.2646], ["H", 0.8333, 0.0, 0.2646], ["H", 0.6667, 0.1667, 0.2646], ["H", 0.8333, 0.5, 0.2646], ["H", 0.0, 0.8333, 0.2646], ["H", 0.0, 0.3333, 0.2646], ["O", 0.0236, 0.0095, 0.9623], ["O", 0.998, 0.4554, 0.8315], ["Zr", 0.9345, 0.5746, 0.8074], ["O", 0.6224, 0.9179, 0.7821], ["O", 0.7018, 0.6523, 0.7702], ["O", 0.0362, 0.7848, 0.7867], ["Zr", 0.1605, 0.7622, 0.7497], ["O", 0.6683, 0.3288, 0.9638], ["Zr", 0.0046, 0.6688, 0.9326], ["O", 0.4807, 0.8327, 0.7112], ["O", 0.3487, 0.8328, 0.7725], ["O", 0.6879, 0.2753, 0.8251], ["O", 0.3898, 0.5783, 0.7948], ["Zr", 0.7683, 0.2803, 0.6816], ["O", 0.4888, 0.8446, 0.9003], ["O", 0.2694, 0.0017, 0.8248], ["O", 0.3339, 0.6824, 0.655], ["O", 0.505, 0.9581, 0.8386], ["O", 0.0659, 0.5618, 0.7684], ["O", 0.151, 0.3341, 0.9623], ["O", 0.3329, 0.6741, 0.9638], ["O", 0.3462, 0.0039, 0.9151], ["O", 0.3396, 0.1591, 0.9623], ["Zr", 0.913, 0.3657, 0.7491], ["Y", 0.305, 0.9072, 0.8651], ["O", 0.8087, 0.9362, 0.7179], ["O", 0.0208, 0.843, 0.9108], ["O", 0.0318, 0.3482, 0.894], ["O", 0.6738, 0.7001, 0.8915], ["O", 0.5381, 0.3689, 0.9112], ["Zr", 0.9948, 0.3309, 0.9391], ["O", 0.8178, 0.446, 0.7145], ["O", 0.1579, 0.6752, 0.7083], ["Y", 0.4691, 0.2027, 0.8091], ["O", 0.9728, 0.9381, 0.8491], ["O", 0.504, 0.0103, 0.9628], ["O", 0.6958, 0.1954, 0.9037], ["O", 0.002, 0.997, 0.6526], ["O", 0.1651, 0.8242, 0.655], ["Y", 0.5763, 0.7054, 0.6888], ["O", 0.9846, 0.4946, 0.6553], ["O", 0.198, 0.1642, 0.8967], ["O", 0.9125, 0.9683, 0.7827], ["O", 0.3711, 0.4909, 0.8849], ["Zr", 0.4417, 0.7839, 0.8072], ["Zr", 0.5482, 0.9985, 0.7442], ["Zr", 0.4938, 0.6945, 0.874], ["Zr", 0.8296, 0.094, 0.7943], ["O", 0.7277, 0.644, 0.7144], ["Zr", 0.6588, 0.1504, 0.8581], ["O", 0.0011, 0.5012, 0.9623], ["O", 0.4636, 0.1622, 0.8656], ["O", 0.6651, 0.3302, 0.6522], ["Y", 0.1685, 0.4976, 0.6849], ["O", 0.7745, 0.5979, 0.8276], ["O", 0.7908, 0.4481, 0.7729], ["O", 0.8425, 0.6586, 0.9624], ["O", 0.1724, 0.328, 0.6548], ["Y", 0.872, 0.7251, 0.8694], ["O", 0.8401, 0.1751, 0.9624], ["O", 0.8193, 0.1089, 0.8403], ["O", 0.6666, 0.8408, 0.6522], ["O", 0.0211, 0.8196, 0.7273], ["O", 0.6575, 0.8106, 0.9619], ["Zr", 0.5516, 0.2014, 0.9303], ["O", 0.3045, 0.6873, 0.8504], ["Zr", 0.8534, 0.8257, 0.7457], ["O", 0.4842, 0.3883, 0.7753], ["O", 0.5868, 0.7338, 0.8327], ["Zr", 0.5804, 0.5662, 0.8074], ["Y", 0.2356, 0.3445, 0.789], ["O", 0.752, 0.1684, 0.7614], ["Zr", 0.6568, 0.4685, 0.742], ["O", 0.4776, 0.4795, 0.965], ["Y", 0.6418, 0.6262, 0.9383], ["Zr", 0.0886, 0.553, 0.8693], ["Zr", 0.3985, 0.3161, 0.8782], ["Y", 0.9702, 0.1052, 0.6873], ["O", 0.8394, 0.1707, 0.654], ["O", 0.012, 0.2782, 0.7766], ["O", 0.1388, 0.202, 0.8269], ["Zr", 0.1737, 0.0313, 0.9327], ["O", 0.0635, 0.7156, 0.849], ["O", 0.2226, 0.1311, 0.7756], ["O", 0.3394, 0.1802, 0.6521], ["O", 0.4879, 0.9963, 0.6522], ["O", 0.1953, 0.18, 0.7094], ["Y", 0.0151, 0.1522, 0.8659], ["Zr", 0.0872, 0.9808, 0.8103], ["O", 0.4886, 0.3193, 0.7146], ["O", 0.8219, 0.6663, 0.6515], ["Zr", 0.3726, 0.8324, 0.9356], ["O", 0.5012, 0.5059, 0.6531], ["O", 0.1737, 0.8349, 0.962], ["Zr", 0.3606, 0.3345, 0.6804], ["O", 0.36, 0.5041, 0.7029], ["O", 0.19, 0.6979, 0.9089], ["O", 0.4859, 0.1341, 0.7634], ["O", 0.911, 0.5502, 0.8967], ["Y", 0.9517, 0.6698, 0.6855], ["O", 0.4554, 0.3852, 0.834], ["Zr", 0.3501, 0.865, 0.6815], ["O", 0.9699, 0.3134, 0.7083], ["O", 0.6322, 0.1306, 0.7081], ["O", 0.3191, 0.9595, 0.7213], ["Zr", 0.3285, 0.1432, 0.7371]]}, "definitions": "The barrier for holes is the channel's valence edge less the insulator's, and that for electrons is the insulator's conduction edge less the channel's. By our own rule, the glass's valence edge passes over one filled level for every 20 anions, which in oxides usually puts it 0.2 to 0.7 eV under the highest, and with nitrogen can put it further. Its conduction edge passes over up to as many empty levels that are spread over fewer than ten atoms.", "notes_on_the_results": {"known_limit": "Against 12 measured cases on GaN and SiC, ten of this method's conduction edges were within about 0.8 eV, as often high as low. MgO's was about 3 eV too low, and that of an oxide of Al and Ti 1.5 eV too high. So a change in the barrier for electrons between insulators was no better than predicting none. "}, "run_times": ["r²SCAN and HSE06 on the channel's crystal (8 atoms): 8 s on 16 vCPUs (Intel Xeon).", "melt, quench and vibrations of the glass with PET-MAD, 6 runs (97 atoms): 1,928 to 1,986 s each on 4 vCPUs (AMD EPYC).", "r²SCAN relaxation of the glass in the DFT code, 6 runs (97 atoms): 87 to 364 s each on 16 vCPUs (AMD EPYC, Intel Xeon).", "levels of the glass in the DFT code, once with HSE06 and twice with dielectric-dependent PBE0, 6 runs (97 atoms): 186 to 723 s each on 16 vCPUs (AMD EPYC, Intel Xeon).", "melt and quench of the insulator on the channel with PET-MAD, 10 runs (274 atoms): 1,029 to 2,319 s each on 16 vCPUs (AMD EPYC, Intel Xeon).", "r²SCAN relaxation of the stack in the DFT code, 10 runs (370 atoms): 165 to 379 s each on 16 vCPUs (AMD EPYC, Intel Xeon)."]}